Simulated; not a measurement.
{"material": "amorphous Al₀.₆Si₀.₄O₁.₇ on Si", "family": "amorphous insulators on silicon, germanium and other cubic channels", "design": {"channel": "Si", "host": "Al", "guest": "Si", "share": 0.4, "nitrogen": 0}, "what": "one cell of amorphous Al₀.₆Si₀.₄O₁.₇", "formula": "Al26O73Si17", "method": "Quenched from the melt with the learned potential PET-MAD, which also gave the vibrations, and relaxed with its cell in r²SCAN (our DFT code). The gap with vibrations is from one snapshot, so its difference from the gap at rest is noisy. A gap is at Γ. It passes over one filled level for every 20 anions, and up to as many empty ones that are spread over fewer than ten atoms. The optical permittivity is from r²SCAN in VASP.", "check_against_measurements": {"summary": "This method failed its check, against internal photoemission from one group on 12 channels and photoemission from seven groups on silicon. Between channels, a change in the insulator's conduction edge over the channel's valence edge was 0.68 eV off (root mean square), where 0.5 was allowed and predicting no change gives 0.70. A change of insulator was 0.69 eV off for electrons, against 0.64, and 0.87 for holes, against 0.92. Without silica, both were about twice as far off as predicting no change. Against internal photoemission, the conduction edges of insulators other than silica lay 0.5 eV too low on silicon, on average, and 0.5 eV too high on germanium. Barriers for holes were 0.7 eV too high on average, and Al₂O₃'s and HfO₂'s on silicon 0.9 to 2.3 eV too high. Nine of the alloy channels weren't compared, SiGe among them. The channel's gap, which the barrier for electrons subtracts, is unchecked, as are the density, the permittivity and the bonds.", "properties": {}}, "caveats": ["By our own rule, a cell is partly crystallised if its cations' strongest Bragg peak is over half a perfect crystal's. Glassy ones have 0.15 to 0.4 of it, and some lie between.", "The hybrid's gaps of these glasses can miss those of real films by about 2 eV either way. Silica's is 9.9 eV against a measured 8.9 (Afanas'ev and Stesmans, 2000)."], "quench_ps": 14.1, "partly_crystallised": false, "density_g_cm3": 2.431, "optical_permittivity_zz": 2.325, "gap_ev": {"r2scan": 4.564, "hse06": 5.659, "dielectric_dependent_pbe0": 8.269, "dielectric_dependent_pbe0_with_vibrations": 7.881}, "cations": {"Al": {"anions_around": 4.154, "median_bond_angstrom": 1.777}, "Si": {"anions_around": 4.0, "median_bond_angstrom": 1.615}}, "largest_force_left_ev_angstrom": 0.048, "structure_from_learned_potential": {"lattice_angstrom": [[11.684, 0.0, 0.0], [0.0, 11.684, 0.0], [0.0, 0.0, 11.684]], "sites_fractional": [["O", 0.4126, 0.7819, 0.0888], ["O", 0.0151, 0.1085, 0.7729], ["O", 0.0263, 0.9696, 0.0886], ["O", 0.5939, 0.3012, 0.0518], ["Al", 0.2733, 0.2811, 0.6086], ["O", 0.804, 0.1305, 0.7197], ["O", 0.2283, 0.0712, 0.9352], ["Al", 0.047, 0.4204, 0.1815], ["Si", 0.1022, 0.0696, 0.6728], ["Al", 0.6837, 0.9328, 0.4844], ["O", 0.378, 0.2425, 0.1133], ["Al", 0.1028, 0.0235, 0.4354], ["Al", 0.1461, 0.7756, 0.3584], ["O", 0.425, 0.0337, 0.7415], ["Al", 0.8627, 0.7908, 0.6089], ["O", 0.8522, 0.2577, 0.4171], ["Al", 0.8929, 0.0387, 0.0325], ["Si", 0.9296, 0.6504, 0.2743], ["Al", 0.1452, 0.8343, 0.8006], ["Al", 0.6941, 0.5408, 0.6185], ["O", 0.4359, 0.8271, 0.66], ["O", 0.0704, 0.9146, 0.3308], ["O", 0.8158, 0.8529, 0.7464], ["O", 0.8052, 0.6281, 0.3307], ["Al", 0.7474, 0.9997, 0.7539], ["Si", 0.1247, 0.7019, 0.5971], ["O", 0.5612, 0.2274, 0.6793], ["O", 0.6274, 0.7969, 0.4187], ["O", 0.8219, 0.9448, 0.1485], ["O", 0.3911, 0.1989, 0.5304], ["O", 0.2805, 0.363, 0.9448], ["Al", 0.2935, 0.9976, 0.8284], ["O", 0.9877, 0.156, 0.0094], ["Si", 0.5419, 0.4637, 0.4121], ["Si", 0.4845, 0.9496, 0.6357], ["O", 0.5042, 0.3857, 0.5225], ["Si", 0.381, 0.3577, 0.8539], ["Si", 0.8815, 0.8412, 0.8747], ["O", 0.0668, 0.3608, 0.0361], ["O", 0.1785, 0.9652, 0.7315], ["O", 0.8201, 0.8938, 0.5108], ["O", 0.2498, 0.0211, 0.4572], ["O", 0.6164, 0.1944, 0.465], ["O", 0.2026, 0.7237, 0.7156], ["O", 0.9826, 0.3031, 0.2421], ["Al", 0.7584, 0.0625, 0.2299], ["Si", 0.129, 0.4762, 0.4845], ["O", 0.9564, 0.2779, 0.6348], ["O", 0.9186, 0.2937, 0.8524], ["O", 0.4182, 0.632, 0.7959], ["O", 0.7502, 0.1105, 0.059], ["O", 0.2933, 0.8481, 0.8591], ["Si", 0.3501, 0.8491, 0.192], ["Al", 0.7785, 0.804, 0.1018], ["O", 0.7712, 0.6717, 0.5766], ["O", 0.6293, 0.5584, 0.748], ["Si", 0.9577, 0.2052, 0.3318], ["O", 0.8317, 0.7575, 0.9698], ["O", 0.462, 0.8748, 0.2796], ["O", 0.906, 0.7693, 0.1945], ["O", 0.5188, 0.0839, 0.0498], ["Al", 0.7249, 0.2614, 0.1018], ["Al", 0.8956, 0.3615, 0.531], ["O", 0.9783, 0.5485, 0.1959], ["Al", 0.6402, 0.0198, 0.9908], ["O", 0.038, 0.0117, 0.5678], ["O", 0.2193, 0.3735, 0.5087], ["O", 0.6303, 0.0506, 0.8441], ["O", 0.7684, 0.4245, 0.5702], ["O", 0.4507, 0.2274, 0.8942], ["O", 0.2109, 0.4126, 0.1909], ["O", 0.9017, 0.0838, 0.2757], ["O", 0.7097, 0.2049, 0.2427], ["O", 0.1238, 0.5648, 0.5911], ["Al", 0.5494, 0.7577, 0.0442], ["Al", 0.2899, 0.4773, 0.3015], ["Al", 0.5246, 0.1434, 0.7897], ["Si", 0.4887, 0.2178, 0.0349], ["O", 0.6288, 0.9608, 0.6324], ["O", 0.3921, 0.1268, 0.3188], ["Al", 0.9676, 0.9164, 0.2199], ["Si", 0.5946, 0.8505, 0.2924], ["O", 0.4848, 0.4437, 0.8787], ["Al", 0.2275, 0.3125, 0.0735], ["O", 0.003, 0.7548, 0.6338], ["Al", 0.1253, 0.0769, 0.0406], ["O", 0.1906, 0.7709, 0.4996], ["O", 0.1855, 0.1748, 0.1382], ["O", 0.1878, 0.5443, 0.3776], ["Al", 0.7137, 0.6686, 0.4359], ["Si", 0.3689, 0.0817, 0.4451], ["O", 0.0169, 0.829, 0.8666], ["Al", 0.3201, 0.117, 0.1895], ["O", 0.1958, 0.1664, 0.6528], ["O", 0.0017, 0.4342, 0.4574], ["O", 0.2994, 0.9734, 0.1563], ["O", 0.6037, 0.5722, 0.4799], ["O", 0.0212, 0.695, 0.3643], ["O", 0.841, 0.9742, 0.9066], ["O", 0.4312, 0.4915, 0.3337], ["Si", 0.9183, 0.2053, 0.7426], ["O", 0.6434, 0.8744, 0.0147], ["O", 0.8438, 0.332, 0.0565], ["O", 0.6468, 0.7687, 0.1899], ["Al", 0.7048, 0.2754, 0.3759], ["Si", 0.5314, 0.5718, 0.8446], ["Al", 0.3503, 0.75, 0.7542], ["O", 0.2554, 0.7733, 0.2564], ["O", 0.0702, 0.1614, 0.3922], ["O", 0.6392, 0.4018, 0.3387], ["Si", 0.5264, 0.2525, 0.5507], ["O", 0.5746, 0.6427, 0.957], ["O", 0.4655, 0.996, 0.5054], ["O", 0.3449, 0.3386, 0.7248], ["O", 0.6678, 0.9731, 0.3223], ["Si", 0.9544, 0.2924, 0.9854]]}, "structure_after_r2scan": {"lattice_angstrom": [[11.45, -0.051, 0.032], [-0.051, 11.862, -0.203], [0.032, -0.203, 11.809]], "sites_fractional": [["O", 0.4053, 0.7867, 0.0837], ["O", 0.0139, 0.1085, 0.7701], ["O", 0.03, 0.9672, 0.0868], ["O", 0.5963, 0.2981, 0.0553], ["Al", 0.2715, 0.2804, 0.6128], ["O", 0.7998, 0.1296, 0.7224], ["O", 0.2319, 0.0759, 0.9349], ["Al", 0.0478, 0.4194, 0.1837], ["Si", 0.1014, 0.0681, 0.6696], ["Al", 0.6845, 0.9304, 0.4811], ["O", 0.3788, 0.2418, 0.1161], ["Al", 0.0989, 0.0275, 0.4318], ["Al", 0.1426, 0.782, 0.3567], ["O", 0.425, 0.0374, 0.737], ["Al", 0.8651, 0.7935, 0.6055], ["O", 0.8516, 0.2568, 0.4205], ["Al", 0.8941, 0.0353, 0.0366], ["Si", 0.926, 0.65, 0.2667], ["Al", 0.1468, 0.8374, 0.792], ["Al", 0.6965, 0.5464, 0.6189], ["O", 0.4402, 0.8302, 0.6555], ["O", 0.064, 0.9156, 0.3294], ["O", 0.8156, 0.8565, 0.7427], ["O", 0.799, 0.6327, 0.3251], ["Al", 0.7461, 0.999, 0.7516], ["Si", 0.1301, 0.7042, 0.5917], ["O", 0.5617, 0.2291, 0.6818], ["O", 0.6233, 0.7955, 0.4144], ["O", 0.8242, 0.941, 0.1495], ["O", 0.3903, 0.199, 0.5321], ["O", 0.2864, 0.3625, 0.953], ["Al", 0.2941, 0.0018, 0.8256], ["O", 0.9897, 0.1502, 0.0102], ["Si", 0.5432, 0.4592, 0.4193], ["Si", 0.484, 0.9528, 0.6316], ["O", 0.5058, 0.3843, 0.5281], ["Si", 0.3837, 0.3582, 0.8573], ["Si", 0.8804, 0.8441, 0.8706], ["O", 0.0691, 0.3537, 0.0407], ["O", 0.1781, 0.9677, 0.728], ["O", 0.8214, 0.8891, 0.5075], ["O", 0.2491, 0.0209, 0.4495], ["O", 0.6168, 0.1934, 0.4685], ["O", 0.2102, 0.7294, 0.7072], ["O", 0.9872, 0.3076, 0.2508], ["Al", 0.7578, 0.0597, 0.2309], ["Si", 0.1284, 0.4724, 0.491], ["O", 0.9516, 0.2781, 0.6421], ["O", 0.9179, 0.2879, 0.8599], ["O", 0.4222, 0.6412, 0.7994], ["O", 0.7488, 0.104, 0.0647], ["O", 0.2961, 0.8561, 0.853], ["Si", 0.3454, 0.8542, 0.189], ["Al", 0.7764, 0.8032, 0.0953], ["O", 0.773, 0.6741, 0.5736], ["O", 0.6336, 0.5668, 0.749], ["Si", 0.9593, 0.2087, 0.3329], ["O", 0.8293, 0.7608, 0.9617], ["O", 0.4593, 0.8768, 0.277], ["O", 0.9057, 0.7632, 0.1845], ["O", 0.5143, 0.0843, 0.043], ["Al", 0.7238, 0.2537, 0.1103], ["Al", 0.8918, 0.3572, 0.539], ["O", 0.9739, 0.5442, 0.1922], ["Al", 0.6385, 0.0174, 0.9885], ["O", 0.0361, 0.0111, 0.5637], ["O", 0.2198, 0.3742, 0.5195], ["O", 0.6283, 0.0478, 0.8439], ["O", 0.7661, 0.426, 0.5767], ["O", 0.4555, 0.2313, 0.8941], ["O", 0.2129, 0.411, 0.1915], ["O", 0.9023, 0.0926, 0.2699], ["O", 0.702, 0.1982, 0.2467], ["O", 0.1248, 0.5695, 0.5905], ["Al", 0.5452, 0.7599, 0.0436], ["Al", 0.2896, 0.471, 0.305], ["Al", 0.5284, 0.145, 0.7889], ["Si", 0.4883, 0.2168, 0.0333], ["O", 0.631, 0.9635, 0.6285], ["O", 0.3967, 0.1282, 0.32], ["Al", 0.9713, 0.9065, 0.211], ["Si", 0.5931, 0.8484, 0.2902], ["O", 0.4864, 0.4495, 0.8745], ["Al", 0.2292, 0.3086, 0.0763], ["O", 0.0082, 0.7609, 0.631], ["Al", 0.1295, 0.0745, 0.0423], ["O", 0.1942, 0.768, 0.4923], ["O", 0.1853, 0.174, 0.1419], ["O", 0.1826, 0.5324, 0.3807], ["Al", 0.7107, 0.6697, 0.4358], ["Si", 0.3704, 0.0831, 0.4436], ["O", 0.0184, 0.833, 0.862], ["Al", 0.3221, 0.1191, 0.1922], ["O", 0.1953, 0.1641, 0.6492], ["O", 0.9985, 0.4301, 0.469], ["O", 0.297, 0.9773, 0.157], ["O", 0.6035, 0.5713, 0.4836], ["O", 0.0198, 0.6966, 0.3556], ["O", 0.8394, 0.974, 0.9088], ["O", 0.4314, 0.4853, 0.3417], ["Si", 0.9162, 0.2043, 0.7461], ["O", 0.6391, 0.8757, 0.0151], ["O", 0.8454, 0.3221, 0.0664], ["O", 0.6437, 0.7688, 0.1844], ["Al", 0.7032, 0.2711, 0.3781], ["Si", 0.5339, 0.5765, 0.8457], ["Al", 0.3575, 0.7555, 0.7521], ["O", 0.2487, 0.7798, 0.2512], ["O", 0.0709, 0.164, 0.3951], ["O", 0.642, 0.3972, 0.3455], ["Si", 0.5274, 0.2533, 0.5551], ["O", 0.5767, 0.643, 0.9614], ["O", 0.4656, 0.9977, 0.5039], ["O", 0.3416, 0.3362, 0.7312], ["O", 0.6701, 0.9686, 0.3235], ["Si", 0.9551, 0.2839, 0.9908]]}, "run_times": ["r²SCAN and HSE06 on the channel's crystal in our DFT code (8 atoms): 26 s on 16 vCPUs (Intel Xeon).", "melt, quench and vibrations of the glass with PET-MAD, 6 runs (116 atoms): 2,317 to 2,415 s each on 4 vCPUs (AMD EPYC).", "r²SCAN relaxation of the glass in our DFT code, 6 runs (116 atoms): 118 to 211 s each on 16 vCPUs (AMD EPYC, Intel Xeon).", "levels of the glass in our DFT code, once with HSE06 and twice with dielectric-dependent PBE0, 6 runs (116 atoms): 167 to 314 s each on 16 vCPUs (AMD EPYC, Intel Xeon).", "melt and quench of the insulator on the channel with PET-MAD, 10 runs (239 atoms): 591 to 939 s each on 16 vCPUs (Intel Xeon).", "r²SCAN relaxation of the stack in our DFT code, 10 runs (239 atoms): 81 to 166 s each on 16 vCPUs (AMD EPYC)."]}